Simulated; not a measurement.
{"formula": "Ca3Ru", "space_group": "Cmcm", "property": "Bader charges", "method": {"name": "r²SCAN+rVV10, with Bader's analysis of the density", "program": "our DFT code", "known_error": "In our tests on over 100 crystals, our DFT code's and VASP's mean charges of an element differed by 0.01 e in the median, and by about 0.3 e at most, in perchlorates, where our DFT code's match a calculation with all the electrons."}, "notes": ["A Bader charge is not an oxidation state: in a salt it's usually smaller, and in an alloy it also counts how the atoms share the space.", "Our own script averages the atoms' charges, and gives any maximum of the density on a bond between two like atoms of a non-metal or metalloid to those atoms.", "Electrons between the atoms, as in an electride, count as an atom's unless the density has a maximum there."], "values": {"mean_charges_e": {"Ca": 1.04, "Ru": -3.13}, "mean_basin_volumes_Å3": {"Ca": 20.1, "Ru": 56.4}}, "structure": {"cell": {"a": 3.809, "b": 13.126, "c": 9.322}, "sites": [["Ca", "4c", 0, 0.0752, 0.25], ["Ca", "8f", 0, 0.3463, 0.0655], ["Ru", "4c", 0, 0.736, 0.25]], "relaxed_in": "r²SCAN+rVV10", "starting_structure": "a calculated one from the Alexandria database"}, "ground_state": {"method": "r²SCAN+rVV10", "program": "our DFT code", "energy_above_hull_meV_per_atom": 149, "magnetic_order": "none"}, "run_times": {"this_property": ["Our DFT code, r²SCAN+rVV10 single point with Bader charges (8 atoms, 432 k-points): 14 s on 16 vCPUs (Intel Xeon)."]}}